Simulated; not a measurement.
{"formula": "MnAl5", "space_group": "P-62m", "property": "orbital make-up of the electronic states", "method": {"name": "r²SCAN, with Löwdin's projections of the states", "program": "our DFT code", "known_error": "In our tests on 61 crystals, our DFT code and VASP agreed within 0.05 eV on a centre and 1 point on a share nine times in ten, but another choice of orbitals often changes a share by 10 to 60% of itself, and typically moves a centre by 0.1 eV, or by 0.3 for an early metal's d and 0.7 for a metal's p."}, "notes": ["Our DFT code projects the states on free atoms' orbitals, made orthogonal by Löwdin's method, and our own script averages over energy, so counts and shares are approximate.", "A shell's centre is the mean energy of the middle 80% of its filled states, over all its element's atoms, and its marks are the means around their 10% and 90% points. Its count includes its share of the bonds, so a formally empty shell has one too.", "Energies are from the Fermi level, and states are counted down to −12 eV, or −17 for Al 3p. A shell may have gaps between its marks, so its centre is a mean and needn't be a level. Weight in a distant band can pull a mark far out, and the centre too.", "Densities of states are of both spins, and are converged to about 5%, except beside narrow peaks and in dips. Those at the Fermi level are averaged over about 0.1 eV, so beside a steep edge they take in its tail.", "The rest of the states lies in shells that aren't named, such as most elements' outer s, or in no orbital, as between the atoms. Most metals' empty p shells aren't projected on, so their neighbours' counts and shares take in part of that weight.", "The remaining notes are on the crystal's structure and ground state.", "r²SCAN can give a metal moments that are too large, or that the real one lacks, and can choose the wrong order."], "caution": "The crystal's structure or ground state is in some doubt; see the notes after the results.", "structure": {"cell": {"a": 4.754, "c": 4.561}, "sites": [["Mn", "1a", 0, 0, 0], ["Al", "2c", "1/3", "2/3", 0], ["Al", "3g", 0.3209, 0, 0.5]], "relaxed_in": "r²SCAN", "starting_structure": "a calculated one from the Alexandria database"}, "values": {"filled_shells": {"Mn 3d": {"electrons_per_atom": 5.9, "centre_eV": -2.32, "lower_mark_eV": -4.1, "upper_mark_eV": -0.6}, "Al 3p": {"electrons_per_atom": 2.2, "centre_eV": -4.42, "lower_mark_eV": -8.9, "upper_mark_eV": -0.9}}, "states_at_the_fermi_level_per_eV_per_atom": 0.41, "mean_states_per_eV_per_atom_in_ranges_from_the_fermi_level": {"−1.5 to 0 eV": 0.48, "−0.3 to 0 eV": 0.44, "0 to 0.3 eV": 0.36, "0 to 1.5 eV": 0.42}, "shares_at_the_fermi_level_percent": {"Mn 3d": 42, "Al 3p": 37, "the rest": 21}, "states_at_the_fermi_level_per_eV_per_atom_of_its_element": {"Mn 3d": 1.02, "Al 3p": 0.18}}, "ground_state": {"method": "r²SCAN", "program": "our DFT code", "energy_above_hull_meV_per_atom": 62, "magnetic_order": "antiferromagnetic"}, "notes_on_the_results": {"notes": ["Within 1.5 eV of the Fermi level the density of states, per eV and atom and averaged over about 0.1 eV, is highest (0.59) at +1.20 eV. Within 1.5 eV of the Fermi level it is lowest (0.34) at +0.80 eV.", "The remaining notes are on the crystal's structure and ground state.", "A non-collinear magnetic order, of which none was calculated, is likely to be lower.", "In its magnetic order, a distortion strains the crystal by up to 0.5% and shifts atoms by up to 0.01 Å, which is averaged out in the structure that is given."]}, "run_times": {"this_property": ["Our DFT code, r²SCAN single point with density of states (12 atoms, 9×9×9 k-mesh, 16×16×16 k-mesh for the density of states, spin-polarised): 2.2 min on 16 vCPUs (AMD EPYC)."]}}